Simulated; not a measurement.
{"formula": "HfTi3N", "space_group": "Pmn2_1", "property": "relaxed structure and formation energy", "method": {"name": "r²SCAN", "program": "dft", "known_error": "On compounds other than oxides and halides in our tests, it missed measured formation enthalpies by 0.06 eV per atom and volumes by 1.6% on average. Its competing phases and elements may have used any of our builds. Put on one zero, their energies agreed within 0.13 meV per atom in nine of ten, but about one magnetic run in fifty ended in another state."}, "notes": ["A learned potential took the relaxation's first steps, and DFT finished it. No distortion of lower symmetry was looked for, except any that an order of spins or orbitals brings, so the crystal may be unstable against one.", "The values with spin–orbit coupling rest on a further run, with no atom moved. All the others leave it out.", "The hull is built from a list of measured and predicted phases of these elements, in the same method. Most of those were relaxed by a learned potential and then loosely by DFT, which in a few left the potential's cell as it was.", "In our tests the cohesive energies of 22 transition metals missed by 0.4 eV per atom on average, and a compound carries its elements' errors in proportion.", "The states at the Fermi level are averaged over about 0.1 eV.", "A label such as Ti1 counts that element's sites, in the structure's order.", "The formation energy is relative to hcp Hf, ω-Ti (lower in r²SCAN than its usual form) and N₂ molecules.", "Our list of phases has no other structure of this formula, so none was compared."], "values": {"formation_energy_eV_per_atom": -0.841, "energy_above_hull_meV_per_atom": 53, "cohesive_energy_eV_per_atom": 5.88, "band_gap_eV": 0.0, "states_at_fermi_level_per_eV_per_atom": 0.59, "unenhanced_sommerfeld_coefficient_mJ_per_K2_per_mol_of_atoms": 1.39, "density_g_per_cm3": 7.18, "volume_Å3_per_atom": 15.55, "magnetic_order": "none", "formation_energy_with_spin_orbit_eV_per_atom": -0.842, "band_gap_with_spin_orbit_eV": 0.0, "states_at_fermi_level_with_spin_orbit_per_eV_per_atom": 0.59, "dimensions_of_bonding": 3, "is_polar": true, "nearest_neighbours_Å": {"Ti–N": 2.07, "Hf–N": 2.2}, "neighbours": {"Hf": "1 N at 2.20 Å and 12 Ti at 2.97 to 3.13 Å", "Ti1": "1 N at 2.09 Å, 8 Ti at 2.90 to 3.27 Å and 4 Hf (1 at 2.97, 2 at 3.00 and 1 at 3.06 Å)", "Ti2": "2 N at 2.07 Å (137° apart), 8 Ti at 2.85 to 3.27 Å and 4 Hf at 3.00 to 3.13 Å", "N": "5 Ti (4 at 2.07 and 1 at 2.09 Å) and 1 Hf at 2.20 Å [NTi₅Hf octahedron, angles 87 to 94°]"}, "lowest_mixture_of_other_formulas": [{"formula": "HfTi2N", "space_group": "Cmmm", "share_of_atoms": 0.8, "formation_energy_eV_per_atom": -1.117, "structure_is_from": "OQMD"}, {"formula": "Ti", "share_of_atoms": 0.2}], "energy_above_that_mixture_meV_per_atom": 53}, "structure": {"cell": {"a": 5.983, "b": 5.369, "c": 4.84}, "sites": [["Hf", "2a", 0, 0.1543, 0], ["Ti", "2a", 0, 0.8193, 0.4895], ["Ti", "4b", 0.2476, 0.6409, 0.0013], ["N", "2a", 0, 0.4947, 0.2512]], "relaxed_in": "r²SCAN", "before_relaxation": {"source": "a calculated one from the Alexandria database", "space_group": "Pmn2_1", "cell": {"a": 6.005, "b": 5.382, "c": 4.854}, "sites": [["Hf", "2a", 0, 0.1545, 0], ["Ti", "2a", 0, 0.8186, 0.4897], ["Ti", "4b", 0.2475, 0.6422, 0.0012], ["N", "2a", 0, 0.4939, 0.2505]]}}, "notes_on_the_results": {"notes": ["No lower state came from starting with parallel or opposed spins."]}, "run_times": {"relaxation_and_ground_state": ["The learned potential PET-MAD, first guess at the structure, which DFT may not use (10 atoms): 12 s on 4 vCPUs (Intel Xeon).", "r²SCAN single point, 9 runs: from 14 s (10 atoms, 200 k-points, light settings) to 2.4 min (20 atoms, 5×5×5 k-mesh, spin-polarised, light settings) on 4 vCPUs, summing to 6.1 min.", "r²SCAN single point, 5 runs (spin-polarised, light settings): from 12 s (10 atoms, 200 k-points) to 38 s (20 atoms, 120 k-points) on 16 vCPUs, summing to 2.1 min.", "r²SCAN relaxation (10 atoms, 240 k-points, 6 steps): 99 s on 4 vCPUs (Intel Xeon).", "r²SCAN single point with band energies (10 atoms, 300 k-points, bands at 255 k-points): 88 s on 4 vCPUs (Intel Xeon Platinum 8259CL).", "r²SCAN single point with density of states (10 atoms, 108 k-points, 864-point k-mesh for the density of states): 45 s on 4 vCPUs (Intel Xeon Platinum 8259CL).", "r²SCAN+SOC single point with density of states (10 atoms, 108 k-points, 864-point k-mesh for the density of states): 29 s on 16 vCPUs (AMD EPYC).", "Together these used 82 vCPU-minutes."]}}